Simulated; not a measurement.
{"formula": "RbScO2", "space_group": "P6_3/mmc", "property": "orbital make-up of the electronic states", "method": {"name": "r²SCAN, with Löwdin's projections of the states", "program": "our DFT code", "known_error": "In our tests on 61 crystals, our DFT code and VASP agreed within 0.05 eV on a centre and 1 point on a share nine times in ten, but another choice of orbitals often changes a share by 10 to 60% of itself, and typically moves a centre by 0.1 eV, or by 0.3 for an early metal's d and 0.7 for a metal's p."}, "notes": ["Our DFT code projects the states on free atoms' orbitals, made orthogonal by Löwdin's method, and our own script averages over energy, so counts and shares are approximate.", "A shell's centre is the mean energy of the middle 80% of its filled states, over all its element's atoms, and its marks are the means around their 10% and 90% points. Its count includes its share of the bonds, so a formally empty shell has one too.", "What a shell has below the lowest energy that is counted, as in the 2s bands of N, O and F, is left out, so its count can be short.", "Energies are from the valence-band top, and states are counted down to −12 eV, or −17 for Rb 4p. A shell may have gaps between its marks, so its centre is a mean and needn't be a level. Weight in a distant band can pull a mark far out, and the centre too.", "The shares of the highest filled and the lowest empty state are means over any states that are degenerate with them. Those within 0.3 eV can differ, since a flatter band nearby can outweigh that state.", "The rest of the states lies in shells that aren't named, such as most elements' outer s, or in no orbital, as between the atoms. At the lowest empty state it is so large that the named shells are a poor description. Most metals' empty p shells aren't projected on, so their neighbours' counts and shares take in part of that weight.", "The d shell of Sc is wide enough to take in part of the neighbours' states, so its weight in the filled states can be too high.", "These states are calculated without spin–orbit coupling, which would split Rb 4p.", "The remaining notes are on the crystal's structure and ground state.", "The gap in r²SCAN is typically 20 to 30% too narrow, by our tests."], "values": {"filled_shells": {"Rb 4p": {"electrons_per_atom": 5.9, "centre_eV": -10.14, "lower_mark_eV": -11.4, "upper_mark_eV": -9.5}, "Sc 3d": {"electrons_per_atom": 1.2, "centre_eV": -1.8, "lower_mark_eV": -2.6, "upper_mark_eV": -0.9}, "O 2p": {"electrons_per_atom": 5.1, "centre_eV": -1.34, "lower_mark_eV": -2.4, "upper_mark_eV": -0.3}}, "shares_within_0.3_eV_of_the_valence_band_top_percent": {"O 2p": 95, "Sc 3d": 1, "the rest": 4}, "shares_within_0.3_eV_of_the_conduction_band_bottom_percent": {"Sc 3d": 58, "O 2p": 4, "the rest": 38}, "shares_of_the_highest_filled_state_percent": {"O 2p": 95, "the rest": 5}, "shares_of_the_lowest_empty_state_percent": {"Sc 3d": 55, "O 2p": 3, "the rest": 42}}, "structure": {"cell": {"a": 3.249, "c": 12.786}, "sites": [["Rb", "2c", "1/3", "2/3", 0.25], ["Sc", "2a", 0, 0, 0], ["O", "4f", "1/3", "2/3", 0.584]], "relaxed_in": "r²SCAN", "starting_structure": "a measured one from the Crystallography Open Database"}, "ground_state": {"method": "r²SCAN", "program": "our DFT code", "energy_above_hull_meV_per_atom": 0, "magnetic_order": "none"}, "notes_on_the_results": {"notes": ["The highest energy at which Rb 4p holds most of the states is −9.12 eV, and the next band begins 5.95 eV above that."]}, "run_times": {"this_property": ["Our DFT code, r²SCAN single point with density of states (8 atoms, 243 k-points, 2,000-point k-mesh for the density of states): 17 s on 4 vCPUs (AMD EPYC)."]}}